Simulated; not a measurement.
{"formula": "PbClF", "space_group": "P4/nmm", "property": "Seebeck coefficient against doping and temperature", "of": {"carriers": "electrons"}, "method": {"name": "Boltzmann equation at a constant relaxation time, on HSE06's bands with spin–orbit coupling, as our own script fitted them to its levels and r²SCAN's", "program": "The DFT code and BoltzTraP2 26.3.1", "known_error": "In our only tests with gaps over 1 eV in r²SCAN, on three oxides and TiCoSb, whose gaps reach 2.2 eV, it fell short of all 14 measured coefficients, typically by a third."}, "notes": ["BoltzTraP2 interpolated the bands from 311 k-points that symmetry leaves distinct, and misses further points near the edges by about 1 meV.", "Each mass is that of one parabolic band with as many electrons and the same conductivity or Seebeck coefficient.", "The values without an axis are for grains of all orientations side by side.", "While one sign of carrier conducts, the coefficient depends on how the relaxation time changes with energy, and not on its length. The second set of values has scattering in proportion to the density of states, which in doped crystals missed measurements by more, nearly always falling short, and sometimes had the wrong sign.", "Doping only moves the Fermi level in the static crystal's bands, which is crude at 10²¹ per cm³. Phonon drag and polarons are left out, and whether the crystal can be so doped or so heated isn't calculated.", "The remaining notes are on the crystal's structure and ground state.", "Without spin–orbit coupling, the gap in r²SCAN of a halide of Tl or Pb is typically about 10% too narrow.", "With spin–orbit coupling a gap in r²SCAN is usually too narrow, so it needn't be nearer the real one than the gap without."], "values": {"net_doping_per_cm3": [1e+18, 1e+19, 1e+20, 1e+21], "seebeck_coefficient_microvolt_per_K": {"300 K": [-408, -217, -72, -64], "600 K": [-504, -309, -141, -100], "900 K": [-586, -390, -217, -128]}, "seebeck_coefficient_with_scattering_by_density_of_states_microvolt_per_K": {"300 K": [-357, -172, -44, 36], "600 K": [-447, -252, -83, 41], "900 K": [-501, -305, -121, 18]}, "seebeck_coefficient_by_axis_microvolt_per_K": {"a": {"300 K": [-408, -217, -71, -65], "600 K": [-504, -308, -140, -98], "900 K": [-585, -389, -215, -125]}, "c": {"300 K": [-408, -217, -72, -63], "600 K": [-505, -310, -142, -102], "900 K": [-588, -392, -218, -132]}}, "conductivity_over_relaxation_time_1e18_per_ohm_m_s": {"300 K": [0.055, 0.55, 5.1, 38], "600 K": [0.052, 0.52, 4.9, 35], "900 K": [0.047, 0.46, 4.4, 31]}, "conductivity_over_relaxation_time_by_axis_1e18_per_ohm_m_s": {"a": {"300 K": [0.044, 0.44, 4.1, 31], "600 K": [0.042, 0.41, 3.9, 28], "900 K": [0.037, 0.37, 3.5, 24]}, "c": {"300 K": [0.077, 0.76, 7.2, 52], "600 K": [0.073, 0.73, 6.9, 49], "900 K": [0.066, 0.66, 6.2, 45]}}, "fermi_level_above_the_conduction_band_bottom_eV": {"300 K": [-0.06, 0.01, 0.14, 0.42], "600 K": [-0.17, -0.05, 0.12, 0.39], "900 K": [-0.32, -0.13, 0.07, 0.35]}, "conductivity_mass_in_electron_masses": {"300 K": [0.51, 0.52, 0.55, 0.74], "600 K": [0.54, 0.54, 0.58, 0.81], "900 K": [0.6, 0.61, 0.65, 0.91]}, "seebeck_mass_in_electron_masses": {"300 K": [0.51, 0.52, 0.53, 2.2], "600 K": [0.54, 0.55, 0.6, 1.8], "900 K": [0.68, 0.69, 0.8, 1.6]}, "highest_power_factor_over_relaxation_time_1e10_W_per_m_K2_s": {"300 K": 15, "600 K": 35, "900 K": 51}, "doping_at_that_power_factor_per_cm3": {"300 K": 1e+21, "600 K": 1e+21, "900 K": 1e+21}, "seebeck_coefficient_at_that_power_factor_microvolt_per_K": {"300 K": -64, "600 K": -100, "900 K": -128}, "with_a_coefficient_of_at_least_100_microvolt_per_K": {"highest_power_factor_over_relaxation_time_1e10_W_per_m_K2_s": {"300 K": 3.0}, "doping_at_that_power_factor_per_cm3": {"300 K": 3e+19}, "seebeck_coefficient_at_that_power_factor_microvolt_per_K": {"300 K": -129}}, "gap_of_these_bands_eV": 4.18}, "structure": {"origin_choice": 2, "cell": {"a": 4.108, "c": 7.262}, "sites": [["Pb", "2c", 0.25, 0.25, 0.2043], ["Cl", "2c", 0.25, 0.25, 0.6502], ["F", "2a", 0.75, 0.25, 0]], "relaxed_in": "r²SCAN", "starting_structure": "a measured one from the Crystallography Open Database"}, "ground_state": {"method": "r²SCAN", "program": "dft", "energy_above_hull_meV_per_atom": 0, "magnetic_order": "none"}, "notes_on_the_results": {"notes": ["The bands are r²SCAN's, corrected by a fit to HSE06's own levels at 48 k-points. Near the edges the fit misses a point that is left out of it by about 1 meV, on average.", "The bands have a gap of 4.18 eV, against a gap of 3.55 eV in r²SCAN with spin–orbit coupling.", "Within 0.3 eV of their bottom, the conduction bands have minima at Z (one valley). Valleys with a barrier of under 15 meV between them count as one.", "The highest power factor is sought among the dopings of 10¹⁷ to 10²¹ per cm³ that give the coefficient the carriers' own sign, and leave the Fermi level within 0.5 eV of the gap. At 300, 600 and 900 K it is still rising at one of those limits. At 300 K its coefficient is under 100 μV/K in size, so the carriers' own conduction of heat would leave a poor thermoelectric."]}, "run_times": {"this_property": ["r²SCAN+SOC single point with band energies, 6 runs (6 atoms, 72 k-points): from 8 s to 16 s (both of those: bands at 4 k-points) on 4 vCPUs, summing to 72 s.", "r²SCAN+SOC single point with band energies, 2 runs (6 atoms, 72 k-points): 13 s (bands at 147 k-points) and 13 s (bands at 139 k-points) on 16 vCPUs (AMD EPYC).", "Gaussian-process model of a hybrid's correction to the bands, 3 runs: 1 to 2 s each on 4 vCPUs (Intel Xeon), summing to 5 s.", "HSE06+SOC single point with band energies, 2 runs (6 atoms, 75 k-points, light settings): 35 s (bands at 20 k-points) and 44 s (bands at 16 k-points) on 16 vCPUs (AMD EPYC).", "BoltzTraP2, band interpolation and Boltzmann transport (6 atoms, 8 bands, 311 irreducible k-points): 13 s on 4 vCPUs (Intel Xeon).", "BoltzTraP2, band interpolation and search for valleys (6 atoms, 8 bands, 311 irreducible k-points): 9 s on 4 vCPUs (Intel Xeon).", "Together these used 35 vCPU-minutes."]}}